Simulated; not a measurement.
{"formula": "HfMo2O8", "space_group": "C2/c", "property": "point defect", "of": {"defect": "Hf vacancy"}, "method": {"name": "HSE06 supercell at one k-point, with the atoms held where r²SCAN left them after a search in PBEsol, and corrected for its size", "program": "VASP 6.6.1, with our DFT code for the band gap and the permittivities, and pydefect 0.10.1 for the correction", "known_error": "This sort of defect wasn't checked systematically, but donors' levels deeper than 0.1 eV were 0.3 eV from measured ones on average, and anion vacancies' 0.5 eV."}, "notes": ["Charges from +4 to −4 were calculated, in a supercell of 88 atoms whose images lie 10.8 Å apart. There, at one mean-value k-point, away from Γ, VASP relaxed 81 defect structures with PBEsol, and then, with r²SCAN, the best at each charge that the defect held. A relaxation stops, often at its first step in the second functional, once it is predicted to gain under 4 meV more in the first or 8 meV in the second, and that gain is counted. One that runs out of steps may have up to 50 meV left. The size correction (after Kumagai and Oba) uses a static permittivity of 10.8 to 15.3 by axis.", "At a charge of −2 or above, the vacancy's holes can bond the anions around it in many ways. So further starting structures brought those anions together, or moved one towards the empty site. The most promising new structures, if any, were also relaxed in r²SCAN, and count where it finds them clearly lower. A still lower one isn't ruled out.", "Each charge's spin was chosen at a k-point that splits degenerate levels, and in PBEsol unless another came close there, so a higher one may be the true one. Only the nearest neighbours are listed, so longer bonds may be left out.", "In such a compound of Mo, HSE06's gap may be too wide as well as too narrow, and the levels' depths err with it.", "The remaining notes are on the crystal's structure and ground state.", "In a wide-gap oxide of Ti, V, Nb, Ta, Mo or W, the gap in r²SCAN is typically 0 to 15% below the measured edge of absorption, by our tests."], "caution": "Some of these results are doubtful; see the notes after them.", "structure": {"cell": {"a": 11.453, "b": 7.882, "c": 7.444, "beta": 122.28}, "sites": [["Hf", "4e", 0, 0.0192, 0.25], ["Mo", "8f", 0.2179, 0.278, 0.7577], ["O", "8f", 0.0931, 0.1127, 0.58], ["O", "8f", 0.1333, 0.4629, 0.6639], ["O", "8f", 0.1451, 0.2034, 0.2873], ["O", "8f", 0.1534, 0.1644, 0.9381]], "relaxed_in": "r²SCAN", "starting_structure": "a calculated one from the Materials Project"}, "values": {"host_band_gap_eV": 4.38, "stable_charges": null, "transition_levels": [{"charges": "+3/+1", "above_valence_band_eV": null, "below_conduction_band_eV": null}, {"charges": "+1/0", "above_valence_band_eV": 1.43, "below_conduction_band_eV": 2.95}, {"charges": "0/-1", "above_valence_band_eV": 1.87, "below_conduction_band_eV": 2.51}, {"charges": "-1/-4", "above_valence_band_eV": 2.27, "below_conduction_band_eV": 2.11}]}, "ground_state": {"method": "r²SCAN", "program": "our DFT code", "energy_above_hull_meV_per_atom": 0, "magnetic_order": "none"}, "notes_on_the_results": {"notes": ["VASP then ran HSE06 on nine of the defect's structures and on the perfect cell, with the atoms held. Those are the states that were stable in r²SCAN or might become so, and the hybrid hasn't tested any other charge. The valence-band top is the perfect cell's highest level, moved by r²SCAN's step from its k-point to the true top, and the gap of 4.4 eV is HSE06's by our DFT code. These values leave out spin–orbit coupling, which hardly changes the ground state's gap.", "The study in r²SCAN has these doubts. The closed shell at a charge of +2 came out unstable beside a stable open one, from whose structure it wasn't started. So a lower form or spin of it may have been missed, and its energy and levels aren't settled. The hybrid ran only on its structures, so a level beside a charge of +2 isn't settled here either.", "A hybrid can put a charge's structures and spins in another order than r²SCAN does, and tends to favour bonds between anions. So any other one that r²SCAN had relaxed was to be repeated too, if by r²SCAN's differences of energy it would come within 0.2 eV of being stable in HSE06, within 0.5 eV at a charge that HSE06 hadn't yet run, or within 0.8 eV where it has more such bonds than r²SCAN's choice. That added one run, at a charge of 0. For the charge of 0, a state with one fewer such bond and two unpaired electrons lies 0.07 eV below the first one that HSE06 ran, and takes its place. r²SCAN had put it 0.09 eV above its own choice. One further state at a charge of +4 was left out, since r²SCAN holds its carriers only loosely. It may be stable all the same.", "As the Fermi level rises through the gap, the defect's charge seems to go from +3 to +1, then 0, then −1, then −4. (+3/+1) isn't settled, and came out 1.30 eV above the valence-band top and 3.07 eV below the conduction-band bottom. It takes more than one electron at once (negative U), and there the charge +2 lies 0.83 eV higher. (+1/0) lies 1.43 eV above the valence-band top and 2.95 eV below the conduction-band bottom. (0/−1) lies 1.87 eV above the valence-band top and 2.51 eV below the conduction-band bottom. (−1/−4) lies 2.27 eV above the valence-band top and 2.11 eV below the conduction-band bottom. It takes more than one electron at once (negative U), and there the charge −2 lies 0.13 eV higher and −3 lies 0.22 eV higher.", "Counting from the valence-band top, the study from r²SCAN's energies, in the same gap, has (+3/+1) at 1.24 eV; (+1/0) at 1.55 eV; (0/−1) at 1.86 eV; (−1/−4) at 2.16 eV. Not all of that study's levels are settled.", "At a charge of −4, its 8 nearest O (at first 2.11 to 2.29 Å away) move about 0.2 Å outwards. At a charge of −1, with one unpaired electron and 92% of the atoms' spin on two O, one O atom nearby moves 1.1 Å, and then has 1 O at 1.33 Å, while 2 other O atoms move 0.6 to 0.7 Å towards the site. At a charge of 0, with two unpaired electrons and 89% of the atoms' spin on two O, one O atom nearby moves 1.8 Å, into the empty site, and then has 1 O at 1.24 Å, while one other O atom moves 1.2 Å towards the site. At a charge of +1, with one unpaired electron and 69% of the atoms' spin on two O, one O atom nearby moves 2.5 Å towards the site, and then has 1 Mo at 1.73 Å and 1 Hf at 2.24 Å, while one other O atom moves 2.3 Å, and 3 atoms have between them formed 2 O–O bonds of 1.37 Å. At a charge of +3, with one unpaired electron and 85% of the atoms' spin on three O, one O atom nearby moves 2.8 Å, into the empty site, and then has 2 O at 1.36 Å, while one other O atom moves 2.6 Å towards the site, and 5 atoms have between them formed 3 O–O bonds of 1.36 to 1.44 Å.", "At a charge of −1, HSE06 leaves a force of 1.9 eV/Å, net of any in the perfect cell, on an atom, so that state might gain up to some tenths of an eV by relaxing.", "Another form of this crystal is 3 meV per atom lower, so this one may be unstable to a distortion that this supercell can't hold."]}, "run_times": {"this_property": ["Our DFT code, r²SCAN single point (22 atoms, 36 k-points): 14 s on 4 vCPUs (AMD EPYC).", "Our DFT code, HSE06 single point with band energies (22 atoms, 3×3×3 k-mesh, bands at 3 k-points): 88 s on 16 vCPUs (AMD EPYC).", "Our DFT code, r²SCAN single point with band energies (22 atoms, 75 k-points, bands at 4 k-points): 17 s on 4 vCPUs (AMD EPYC).", "Our DFT code, r²SCAN DFPT Γ-point phonons, permittivity and Born charges with their ground state (22 atoms, 36 k-points, further k-points of its own for the field's response): 57 s on 16 vCPUs (AMD EPYC).", "pydefect, finite-size charge corrections, 93 runs: 2 to 8 s each on 4 vCPUs, summing to 4.5 min.", "Its runs, timed or not, include those on the perfect crystal, and the semilocal search for the defect's structures."]}}